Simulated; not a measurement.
{"formula": "RbAs2Cl8", "space_group": "C2/m", "property": "band gap", "method": {"name": "HSE06, without phonons or spin–orbit coupling", "program": "dft", "known_error": "We have no test on such magnets, and in our tests on 44 magnetic insulators of 3d metals HSE06 missed the measured gap by 0.7 eV on average."}, "notes": ["Whether the gap is direct is judged in the zone of the magnetic cell, which is twice as large as the crystal's primitive cell and folds its bands.", "The remaining notes are on the crystal's structure and ground state.", "r²SCAN+rVV10 can choose the wrong magnetic order, or give one to a crystal that really has none."], "caution": "The crystal's structure or ground state is in some doubt; see the notes after the results.", "structure": {"cell": {"a": 12.417, "b": 6.564, "c": 8.222, "beta": 100.71}, "sites": [["Rb", "2a", 0, 0, 0], ["As", "4i", 0.2437, 0, 0.6584], ["Cl", "4i", 0.1198, 0, 0.4089], ["Cl", "4i", 0.4205, 0, 0.8624], ["Cl", "8j", 0.1676, 0.2489, 0.7727]], "relaxed_in": "r²SCAN+rVV10", "starting_structure": "a calculated one from the Alexandria database"}, "values": {"band_gap_eV": 1.11, "gap_type": "indirect", "least_direct_gap_eV": 1.15, "sizes_of_the_largest_moments_within_atomic_spheres_μB": {"Cl": 0.25}}, "ground_state": {"method": "r²SCAN+rVV10", "program": "dft", "energy_above_hull_meV_per_atom": 104, "band_gap_eV": 0.56, "magnetic_order": "antiferromagnetic", "kind_of_order_is_decided_in_this_method": false}, "notes_on_the_results": {"notes": ["The remaining notes are on the crystal's structure and ground state.", "The magnetic order is undecided, since the lowest states are too close to rank with confidence.", "The gap depends on the order: in r²SCAN+rVV10 and on the same k-points, another state, with a net moment of 1.0 μB per formula unit, has a gap that is 0.09 eV narrower."]}, "run_times": {"this_property": ["HSE06 single point with band energies (22 atoms, 12 k-points, bands at 8 k-points, spin-polarised): 83 s on 32 vCPUs (Intel Xeon)."]}}